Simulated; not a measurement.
{"formula": "Ca2NiRhGe4", "space_group": "Amm2", "property": "optical response and colour of a metal", "method": {"name": "r²SCAN", "program": "dft", "known_error": "In our tests on 21 metals, its reflectance near 633 nm missed the measured one by 4 percentage points in the median, but by 19 to 28 in copper, TiN and AuAl₂, and in an earlier test by 38 in VN."}, "notes": ["The spectrum is that of independent particles, without local fields or spin–orbit coupling. The free electrons' damping isn't calculated, but taken as 0.1 eV. The transitions between bands are smeared by 0.1 eV, and their lifetimes, which would smooth peaks and dips, are left out.", "A reflectance is a flat surface's at normal incidence, and the colour is that of its mirror reflection in daylight. They and ε are means over polarisations. The film is free-standing and has that mean ε, and the sunlight is AM1.5G. The sphere is far smaller than the wavelength, and a value for a range is a mean over photon energy.", "The lowest plasmon is taken as the first energy at which ε₁ rises through zero with an ε₂ under 2, or under 5 if that zero is sharp. The strongest peak of energy loss can lie far higher. Over 8 eV ε₁ often grazes zero, so the plasmon can be many eV wide, and another zero could have counted. Its energy hasn't been tested against measurement."], "structure": {"cell": {"a": 6.789, "b": 4.007, "c": 10.858}, "sites": [["Ca", "2a", 0, 0, 0], ["Ca", "2b", 0.5, 0, 0.1264], ["Ni", "2a", 0, 0, 0.273], ["Rh", "2b", 0.5, 0, 0.8521], ["Ge", "4c", 0.1922, 0, 0.7165], ["Ge", "4c", 0.2932, 0, 0.405]], "relaxed_in": "r²SCAN", "starting_structure": "a calculated one from the Open Quantum Materials Database"}, "values": {"unscreened_plasma_energy_of_free_electrons_eV": 4.73, "least_unscreened_plasma_energy_over_polarisations_eV": 3.94, "polarisation_of_plasmon_and_onset": "along b", "lowest_plasmon_eV": 15.94, "interband_onset_eV": null, "reflectance_percent": {"450 nm": 41, "550 nm": 41, "633 nm": 44, "650 nm": 45}, "permittivity_at_633_nm": {"ε1": 0.32, "ε2": 11}, "interband_ε2": {"0.5 eV": 54, "0.75 eV": 26, "1 eV": 22, "1.25 eV": 20, "1.5 eV": 15, "2 eV": 11, "3 eV": 12, "5 eV": 8.8}, "colour_CIELAB": {"L*": 71, "a*": 2, "b*": 0, "C*": 2}, "sunlight_absorbed_by_an_opaque_piece_percent": 45, "daylight_through_a_10_nm_film_percent": 37, "width_of_hyperbolic_range_eV": 0.0, "absorption_of_a_small_sphere_in_water_um2_per_um3": {"400 to 700 nm": 18, "700 to 1350 nm": 8.1}, "mean_interband_ε2_from_800_to_2500_nm": 25}, "ground_state": {"method": "r²SCAN", "program": "dft", "energy_above_hull_meV_per_atom": 67, "magnetic_order": "none"}, "notes_on_the_results": {"notes": ["The free electrons' plasma energy is 4.73 eV (5.0 along a, 5.2 along b and 3.9 along c). The plasmon is given for light polarised along b, where the crystal conducts best. That polarisation's ε₁ first rises through zero at 1.85 eV, but with an ε₂ of 11 that is too damped to count as a plasmon. The lowest zero that is sharp, or has little loss, is the plasmon at 15.94 eV.", "For light polarised along b, the ε₂ of the transitions between bands is already over 1 at 0.3 eV, the lowest energy that is looked at, so no onset is given. A clear window, in which it stays under 1 just above the plasmon, is looked for only where the plasmon lies under 5 eV.", "At 633 nm, by axis, ε is −0.80 + 11i along a, 1.3 + 12i along b and 0.48 + 12i along c. Depending on the polarisation, it reflects 45% along a, 43% along b and 44% along c, a contrast of 2 points.", "The absorption of a small sphere of it in water has no strong, clear peak between 0.5 and 5 eV, but rises to 56 μm² per μm³ by 5 eV. The sphere's plasmon needs ε₁ near −3.5 and a small ε₂.", "From 3.65 eV to 5.01 eV, ε₁ is negative for one polarisation and positive for another, and that is the widest of several such stretches. But to count as hyperbolic it has to be larger in size than ε₂ in both, and no such range is 0.05 eV wide. Within that stretch it comes nearest at 4.44 eV, where ε is −2.5 + 10i along a, −0.22 + 10i along b and 2.0 + 8.0i along c."]}, "run_times": {"this_property": ["r²SCAN single point with independent-particle optics (8 atoms, 384 k-points, 121 bands, k·p interpolation between the k-points): 2.4 min on 4 vCPUs (AMD EPYC)."]}}